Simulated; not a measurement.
{"formula": "C30H30Fe2N6O11", "space_group": "C2", "property": "orbital make-up of the electronic states", "method": {"name": "r²SCAN+rVV10, with Löwdin's projections of the states", "program": "our DFT code", "known_error": "In our tests on 61 crystals, our DFT code and VASP agreed within 0.05 eV on a centre and 1 point on a share nine times in ten, but another choice of orbitals often changes a share by 10 to 60% of itself, and typically moves a centre by 0.1 eV, or by 0.3 for an early metal's d and 0.7 for a metal's p."}, "notes": ["Our DFT code projects the states on free atoms' orbitals, made orthogonal by Löwdin's method, and our own script averages over energy, so counts and shares are approximate.", "A shell's centre is the mean energy of the middle 80% of its filled states, over all its element's atoms, and its marks are the means around their 10% and 90% points. Its count includes its share of the bonds, so a formally empty shell has one too.", "Energies are from the valence-band top, and states are counted down to −12 eV. A shell may have gaps between its marks, so its centre is a mean and needn't be a level. Weight in a distant band can pull a mark far out, and the centre too.", "The shares of the highest filled and the lowest empty state are means over any states that are degenerate with them. Those within 0.3 eV can differ, since a flatter band nearby can outweigh that state.", "The rest of the states lies in shells that aren't named, such as most elements' outer s, or in no orbital, as between the atoms. Most metals' empty p shells aren't projected on, so their neighbours' counts and shares take in part of that weight.", "The remaining notes are on the crystal's structure and ground state.", "Without a U, the gap in r²SCAN+rVV10 of a compound with moments on an open d shell can be several times too narrow.", "r²SCAN+rVV10 can choose the wrong magnetic order, or give one to a crystal that really has none."], "caution": "Some of these results are doubtful; see the notes after them.", "structure": {"cell": {"a": 19.731, "b": 8.645, "c": 9.299, "beta": 97.02}, "sites": [["N", "4c", 0.0855, 0, 0.1189], ["N", "4c", 0.1125, 0.5076, 0.6974], ["N", "4c", 0.1158, 0.8, 0.3758], ["H", "4c", 0.0419, 0.3664, 0.1834], ["H", "4c", 0.0547, 0.5272, 0.494], ["H", "4c", 0.0751, 0.3342, 0.5523], ["H", "4c", 0.0566, 0.9214, 0.5054], ["H", "4c", 0.0883, 0.6154, 0.8805], ["H", "4c", 0.1393, 0.4566, 0.4939], ["H", "4c", 0.1495, 0.4149, 0.0732], ["H", "4c", 0.1491, 0.9525, 0.7078], ["H", "4c", 0.1673, 0.9227, 0.0207], ["H", "4c", 0.1823, 0.3364, 0.775], ["H", "4c", 0.1872, 0.5122, 0.8768], ["H", "4c", 0.2128, 0.1857, -0.0133], ["H", "4c", 0.2187, 0.5051, 0.7059], ["H", "4c", 0.2208, 0.1913, 0.5447], ["H", "4c", 0.2369, 0.3341, 0.3132], ["Fe", "4c", 0.0426, 0.779, 0.1736], ["C", "4c", 0.0128, 0.0798, 0.7707], ["C", "4c", 0.0507, 0.1211, 0.1624], ["C", "4c", 0.069, 0.5824, 0.7692], ["C", "4c", 0.0719, 0.2725, 0.1469], ["C", "4c", 0.0938, 0.453, 0.5499], ["C", "4c", 0.1067, 0.8734, 0.4982], ["C", "4c", 0.1314, 0.298, 0.0849], ["C", "4c", 0.142, 0.0247, 0.0567], ["C", "4c", 0.167, 0.1723, 0.0387], ["C", "4c", 0.1587, 0.8887, 0.6123], ["C", "4c", 0.1791, 0.4624, 0.7684], ["C", "4c", 0.1769, 0.7377, 0.3627], ["C", "4c", 0.1824, 0.6606, 0.2197], ["C", "4c", 0.2219, 0.823, 0.5992], ["C", "4c", 0.2312, 0.745, 0.4724], ["O", "2a", 0, 0.7295, 0], ["O", "4c", 0.0091, 0.6158, 0.7163], ["O", "4c", 0.0207, 0.9336, 0.7519], ["O", "4c", 0.0516, 0.182, 0.739], ["O", "4c", 0.1281, 0.6666, 0.1285], ["O", "4c", 0.2363, 0.5983, 0.1968]], "relaxed_in": "r²SCAN+rVV10", "starting_structure": "a measured one from the Crystallography Open Database"}, "values": {"filled_shells": {"N 2p": {"electrons_per_atom": 3.3, "centre_eV": -5.05, "lower_mark_eV": -9.5, "upper_mark_eV": -1.6}, "H 1s": {"electrons_per_atom": 0.7, "centre_eV": -6.13, "lower_mark_eV": -10.0, "upper_mark_eV": -3.4}, "Fe 3d": {"electrons_per_atom": 5.8, "centre_eV": -3.7, "lower_mark_eV": -6.2, "upper_mark_eV": -0.6}, "C 2p": {"electrons_per_atom": 2.7, "centre_eV": -5.71, "lower_mark_eV": -10.2, "upper_mark_eV": -2.1}, "O 2p": {"electrons_per_atom": 4.7, "centre_eV": -3.52, "lower_mark_eV": -7.5, "upper_mark_eV": -1.1}}, "shares_within_0.3_eV_of_the_valence_band_top_percent": {"O 2p": 39, "Fe 3d": 39, "N 2p": 11, "C 2p": 3, "H 1s": 1, "the rest": 7}, "shares_within_0.3_eV_of_the_conduction_band_bottom_percent": {"Fe 3d": 74, "C 2p": 13, "O 2p": 8, "N 2p": 3, "the rest": 1}, "shares_of_the_highest_filled_state_percent": {"O 2p": 39, "Fe 3d": 39, "N 2p": 11, "C 2p": 3, "H 1s": 1, "the rest": 7}, "shares_of_the_lowest_empty_state_percent": {"Fe 3d": 74, "C 2p": 13, "O 2p": 8, "N 2p": 3, "the rest": 1}}, "ground_state": {"method": "r²SCAN+rVV10", "program": "our DFT code", "energy_above_hull_meV_per_atom": 193, "magnetic_order": "antiferromagnetic"}, "notes_on_the_results": {"notes": ["What a shell has below the lowest energy that is counted, as in the 2s bands of N, O and F, is left out, so its count can be short. That limit may run through a band here, so the marks and centres of H 1s and C 2p may depend on it."]}, "run_times": {"this_property": ["Our DFT code, r²SCAN+rVV10 single point with density of states (79 atoms, 48 k-points, 294-point k-mesh for the density of states, spin-polarised): 16 min on 16 vCPUs (AMD EPYC)."]}}